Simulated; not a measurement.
{"formula": "Nb3RuB7", "space_group": "Cmcm", "property": "orbital make-up of the electronic states", "method": {"name": "r²SCAN, with Löwdin's projections of the states", "program": "our DFT code", "known_error": "In our tests on 61 crystals, our DFT code and VASP agreed within 0.05 eV on a centre and 1 point on a share nine times in ten, but another choice of orbitals often changes a share by 10 to 60% of itself, and typically moves a centre by 0.1 eV, or by 0.3 for an early metal's d and 0.7 for a metal's p."}, "notes": ["Our DFT code projects the states on free atoms' orbitals, made orthogonal by Löwdin's method, and our own script averages over energy, so counts and shares are approximate.", "A shell's centre is the mean energy of the middle 80% of its filled states, over all its element's atoms, and its marks are the means around their 10% and 90% points. Its count includes its share of the bonds, so a formally empty shell has one too.", "Energies are from the Fermi level, and states are counted down to −12 eV, or −17 for Nb 4d and B 2p. A shell may have gaps between its marks, so its centre is a mean and needn't be a level. Weight in a distant band can pull a mark far out, and the centre too.", "Densities of states are of both spins, and are converged to about 5%, except beside narrow peaks and in dips. Those at the Fermi level are averaged over about 0.1 eV, so beside a steep edge they take in its tail.", "The rest of the states lies in shells that aren't named, such as most elements' outer s, or in no orbital, as between the atoms. Most metals' empty p shells aren't projected on, so their neighbours' counts and shares take in part of that weight."], "structure": {"cell": {"a": 3.254, "b": 14.432, "c": 8.892}, "sites": [["Nb", "4c", 0, 0.2499, 0.25], ["Nb", "8f", 0, 0.1084, 0.5548], ["Ru", "4c", 0, 0.0486, 0.25], ["B", "4c", 0, 0.4294, 0.25], ["B", "8f", 0, 0.2721, 0.5335], ["B", "8f", 0, 0.3657, 0.6493], ["B", "8f", 0, 0.4862, 0.5917]], "relaxed_in": "r²SCAN", "starting_structure": "a calculated one from the Alexandria database"}, "values": {"filled_shells": {"Nb 4d": {"electrons_per_atom": 4.1, "centre_eV": -4.13, "lower_mark_eV": -9.1, "upper_mark_eV": -0.9}, "Ru 4d": {"electrons_per_atom": 7.0, "centre_eV": -4.27, "lower_mark_eV": -8.2, "upper_mark_eV": -1.1}, "B 2p": {"electrons_per_atom": 2.5, "centre_eV": -6.05, "lower_mark_eV": -10.8, "upper_mark_eV": -2.8}}, "states_at_the_fermi_level_per_eV_per_atom": 0.24, "mean_states_per_eV_per_atom_in_ranges_from_the_fermi_level": {"−1.5 to 0 eV": 0.25, "−0.3 to 0 eV": 0.21, "0 to 0.3 eV": 0.29, "0 to 1.5 eV": 0.41}, "shares_at_the_fermi_level_percent": {"Nb 4d": 57, "B 2p": 23, "Ru 4d": 16, "the rest": 4}, "states_at_the_fermi_level_per_eV_per_atom_of_its_element": {"Nb 4d": 0.51, "Ru 4d": 0.43, "B 2p": 0.089}}, "ground_state": {"method": "r²SCAN", "program": "our DFT code", "energy_above_hull_meV_per_atom": 69, "magnetic_order": "none"}, "notes_on_the_results": {"notes": ["Within 1.5 eV of the Fermi level the density of states, per eV and atom and averaged over about 0.1 eV, is highest (0.57) at +1.40 eV. Within 1.5 eV of the Fermi level it is lowest (0.19) at −0.30 eV."]}, "run_times": {"this_property": ["Our DFT code, r²SCAN single point with density of states (22 atoms, 484 k-points, 3,528-point k-mesh for the density of states): 76 s on 16 vCPUs (AMD EPYC)."]}}